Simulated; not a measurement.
{"formula": "C24H22Cl6N6O4Zn", "space_group": "C2", "property": "Bader charges", "method": {"name": "r²SCAN+rVV10, with Bader's analysis of the density", "program": "our DFT code", "known_error": "In our tests on over 100 crystals, our DFT code's and VASP's mean charges of an element differed by 0.01 e in the median, and by about 0.3 e at most, in perchlorates, where our DFT code's match a calculation with all the electrons."}, "notes": ["Sites are numbered by element in the order of the structure's list, and are given only where an element's atoms differ by 0.05 e or more.", "A Bader charge is not an oxidation state: in a salt it's usually smaller, and in an alloy it also counts how the atoms share the space.", "Our own script averages the atoms' charges, and gives any maximum of the density on a bond between two like atoms of a non-metal or metalloid to those atoms.", "The remaining notes are on the crystal's structure and ground state.", "In a crystal of molecules, the gap in r²SCAN+rVV10 was typically 35 to 45% narrower than by G₀W₀ in our tests."], "values": {"mean_charges_e": {"Zn": 1.21, "C": 0.39, "O": -1.1, "N": -0.99, "H": 0.09, "Cl": -0.39}, "charges_of_unlike_sites_e": {"C1": 0.46, "C2": 0.47, "C3": 1.05, "C4": 1.1, "C5": 0.06, "C6": 0.02, "C7": 1.07, "C8": 0.07, "C9": 0.02, "C10": -0.01, "C11": 0.37, "C12": 0.01, "N1": -1.34, "N2": -0.73, "N3": -0.9, "H1": 0.07, "H2": 0.03, "H3": 0.08, "H4": 0.09, "H5": 0.02, "H6": 0.17, "H7": 0.19, "H8": 0.1, "H9": 0.11, "H10": 0.08, "H11": 0.09, "Cl1": -0.69, "Cl2": -0.26, "Cl3": -0.21}, "mean_basin_volumes_Å3": {"Zn": 12.4, "C": 9.1, "O": 13.2, "N": 13.3, "H": 6.1, "Cl": 30.5}}, "structure": {"cell": {"a": 16.583, "b": 5.418, "c": 16.258, "beta": 105.28}, "sites": [["Zn", "2a", 0, 0.0062, 0], ["C", "4c", 0.0441, 0.4771, 0.709], ["C", "4c", 0.0857, 0.7276, 0.7125], ["C", "4c", 0.1261, 0.4311, 0.0039], ["C", "4c", 0.133, 0.1432, 0.9174], ["C", "4c", 0.1371, 0.0324, 0.3481], ["C", "4c", 0.1567, 0.8424, 0.4069], ["C", "4c", 0.1876, 0.4488, 0.7652], ["C", "4c", 0.1877, 0.0725, 0.2935], ["C", "4c", 0.2262, 0.6941, 0.4133], ["C", "4c", 0.224, 0.2398, 0.6414], ["C", "4c", 0.2358, 0.3398, 0.8514], ["C", "4c", 0.2415, 0.4276, 0.7023], ["O", "4c", 0.1133, 0.3097, 0.7349], ["O", "4c", 0.1626, 0.6921, 0.7764], ["N", "4c", 0.0946, 0.2042, 0.9769], ["N", "4c", 0.1806, 0.5121, 0.9645], ["N", "4c", 0.184, 0.3261, 0.9097], ["H", "4c", 0.0055, 0.4643, 0.7539], ["H", "4c", 0.0079, 0.4289, 0.6446], ["H", "4c", 0.0516, 0.8758, 0.7334], ["H", "4c", 0.0829, 0.1473, 0.3437], ["H", "4c", 0.0982, 0.7754, 0.6515], ["H", "4c", 0.1064, 0.5366, 0.0515], ["H", "4c", 0.1264, -0.0277, 0.8822], ["H", "4c", 0.1699, 0.1247, 0.638], ["H", "4c", 0.2089, 0.9496, 0.12], ["H", "4c", 0.2404, 0.5458, 0.4594], ["H", "4c", 0.2454, 0.6529, 0.1599], ["Cl", "4c", 0.0345, 0.7923, 0.1237], ["Cl", "4c", 0.0933, 0.7937, 0.4754], ["Cl", "4c", 0.1567, 0.3086, 0.2204]], "relaxed_in": "r²SCAN+rVV10", "starting_structure": "a measured one from the Crystallography Open Database"}, "ground_state": {"method": "r²SCAN+rVV10", "program": "our DFT code", "energy_above_hull_meV_per_atom": 336, "magnetic_order": "none"}, "notes_on_the_results": {"notes": ["The basins leave out 3% of the cell, where the density is under 0.001 electrons per bohr³."]}, "run_times": {"this_property": ["Our DFT code, r²SCAN+rVV10 single point with Bader charges (63 atoms, 80 k-points): 86 s on 16 vCPUs (Intel Xeon)."]}}